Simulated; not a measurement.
{"formula": "Ni2Ta9S6", "space_group": "P-62m", "property": "orbital make-up of the electronic states", "method": {"name": "r²SCAN, with Löwdin's projections of the states", "program": "our DFT code", "known_error": "In our tests on 61 crystals, our DFT code and VASP agreed within 0.05 eV on a centre and 1 point on a share nine times in ten, but another choice of orbitals often changes a share by 10 to 60% of itself, and typically moves a centre by 0.1 eV, or by 0.3 for an early metal's d and 0.7 for a metal's p."}, "notes": ["Our DFT code projects the states on free atoms' orbitals, made orthogonal by Löwdin's method, and our own script averages over energy, so counts and shares are approximate.", "A shell's centre is the mean energy of the middle 80% of its filled states, over all its element's atoms, and its marks are the means around their 10% and 90% points. Its count includes its share of the bonds, so a formally empty shell has one too.", "Energies are from the Fermi level, and states are counted down to −12 eV, or −17 for Ta 5d and S 3p. A shell may have gaps between its marks, so its centre is a mean and needn't be a level. Weight in a distant band can pull a mark far out, and the centre too.", "Densities of states are of both spins, and are converged to about 5%, except beside narrow peaks and in dips. Those at the Fermi level are averaged over about 0.1 eV, so beside a steep edge they take in its tail.", "The rest of the states lies in shells that aren't named, such as most elements' outer s, or in no orbital, as between the atoms. Most metals' empty p shells aren't projected on, so their neighbours' counts and shares take in part of that weight.", "These states are calculated without spin–orbit coupling, which would split Ta 5d."], "values": {"filled_shells": {"Ni 3d": {"electrons_per_atom": 8.7, "centre_eV": -2.91, "lower_mark_eV": -3.8, "upper_mark_eV": -1.0}, "Ta 5d": {"electrons_per_atom": 4.1, "centre_eV": -3.02, "lower_mark_eV": -7.3, "upper_mark_eV": -0.6}, "S 3p": {"electrons_per_atom": 4.4, "centre_eV": -5.22, "lower_mark_eV": -7.2, "upper_mark_eV": -2.4}}, "states_at_the_fermi_level_per_eV_per_atom": 0.33, "mean_states_per_eV_per_atom_in_ranges_from_the_fermi_level": {"−1.5 to 0 eV": 0.55, "−0.3 to 0 eV": 0.46, "0 to 0.3 eV": 0.3, "0 to 1.5 eV": 0.46}, "shares_at_the_fermi_level_percent": {"Ta 5d": 69, "Ni 3d": 19, "S 3p": 6, "the rest": 6}, "states_at_the_fermi_level_per_eV_per_atom_of_its_element": {"Ni 3d": 0.53, "Ta 5d": 0.43, "S 3p": 0.057}}, "structure": {"cell": {"a": 10.145, "c": 3.387}, "sites": [["Ni", "2c", "1/3", "2/3", 0], ["Ta", "3f", 0.4538, 0, 0], ["Ta", "6k", 0.199, 0.737, 0.5], ["S", "3f", 0.7037, 0, 0], ["S", "3g", 0.2712, 0, 0.5]], "relaxed_in": "r²SCAN", "starting_structure": "a calculated one from the Materials Project"}, "ground_state": {"method": "r²SCAN", "program": "our DFT code", "energy_above_hull_meV_per_atom": 0, "magnetic_order": "none"}, "notes_on_the_results": {"notes": ["Within 1.5 eV of the Fermi level the density of states, per eV and atom and averaged over about 0.1 eV, is highest (1.08) at the lower end of that range. Within 1.5 eV of the Fermi level it is lowest (0.27) at +0.35 eV."]}, "run_times": {"this_property": ["Our DFT code, r²SCAN single point with density of states (17 atoms, 176 k-points, 1,216-point k-mesh for the density of states): 51 s on 16 vCPUs (AMD EPYC)."]}}